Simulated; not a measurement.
{"property": "core-level binding energies and their shifts (XPS)", "surface": "amorphous HfO₂ with 6.7 OH per nm²", "species": "HfCl4 (hafnium tetrachloride), adsorbed whole. Its Hf is bonded to 2 O of the surface; 1 of its Cl is bonded to 1 Hf of the surface. It accepts 2 hydrogen bonds.", "structure_from": "r²SCAN+rVV10 in our DFT code relaxed it, after a search with a learned potential. It's the lowest structure found in which the adsorbate stays whole, and its reactions, which may lead lower, weren't searched for. In that functional it lies at -2.85 eV from the clean slab and the free adsorbate.", "series": ["Core levels after adsorption of compounds of Hf on amorphous HfO₂ with 6.7 OH per nm², changing the ligands", "Core levels after adsorption of the compounds MCl4 on amorphous HfO₂ with 6.7 OH per nm², changing the central atom M", "Core levels after adsorption of HfCl4 on hydroxylated amorphous oxides, changing the oxide", "Core levels after adsorption of HfCl4 on hydroxylated HfO₂, changing its form and face", "Core levels after adsorption of HfCl4 on amorphous HfO₂, changing how the surface is ended"], "slab": "The slab was cut from a glass that the learned potential PET-MAD-S 1.6 quenched from the melt, and that r²SCAN+rVV10 relaxed to zero stress. Its lower part is held, and carries three split water molecules. That potential placed the water, and annealed the slab, and r²SCAN+rVV10 then chose among several forms. Here its cell has 63 O, 29 Hf, 14 H and 4 Cl in all, on 1.19 nm², which makes 0.84 of the added species per nm². This is one patch of 1.2 nm² of one glass, whose sites differ from each other and from other patches'.", "definition": "A binding energy is the energy that takes one electron out of that atom's core shell, with the other electrons relaxed and the nuclei held, as in the main line of an X-ray photoelectron spectrum (XPS). It counts from the clean face's vacuum level, with the substrate's own lines held where they are on the clean face, as spectra are aligned in practice. A measured spectrum counts from the sample's Fermi level, and so lies several eV lower, so it's the distances between the lines here, the substrate's included, that compare with one. A shift is this line less the other, so that a positive one is a higher binding energy. Its initial-state part is the change in the depth of the shell's Kohn–Sham level without a hole, and its final-state part is the rest, which is negative where the hole is better screened. Satellites, multiplets and vibrations are left out.", "method": "Plane-wave PAW DFT in VASP 6.6.1, in r²SCAN, HSE06 and PBEsol, all on that one structure, with a cutoff of 450 eV, real-space projectors, Gaussian smearing of 0.05 eV, the Γ point, and the Coulomb kernel cut off across the vacuum. The PAW files are O, Hf_sv_GW, H and Cl_GW. Each energy is the difference of two self-consistent total energies, with and without the hole (ΔSCF). The hole is spherical and has no spin, and the rest of the core is frozen. The runs have no spin. The electron leaves the slab. Our own classical correction turns the thin slab, with a hole in every cell, into a thick solid with one hole. It treats the hole as a charge in a layered dielectric (after Komsa and Pasquarello, Phys. Rev. Lett. 110, 095505, 2013), whose permittivity is the slab's own answer to a field in r²SCAN. With a hole the bands' fillings are held, with few or no empty bands, so VASP's warnings of too few bands and of their order are expected. The energy is minimised until a step gains under 3 meV, or for at most 16 steps (twice, if those still gain over 30), in PBEsol from the ground state's orbitals, and then in each other functional from the last one's. That aims at the state which grows out of the ground state, though where the hole pulls an empty level down, electrons can drift into it. Charges are Bader's, from critic2, and count the hole's own. They're only a rough guide to a shift, since a hole makes its atom's basin swell, and the border between two atoms of one element moves easily. So a species' gain of Bader electrons overstates what the hole draws from the slab, most of all where its atom is bonded to the surface. A bond here is a distance within about 0.4 Å of the sum of two covalent radii.", "scale": "The calculation gives only differences, so each functional is made to match one measured line of each element, which no shift depends on: Hf 4f7/2 at 14.2 eV from the Fermi level in hafnium (as given by the X-Ray Data Booklet), with HSE06 made to match r²SCAN on HfCl4 gas instead; Cl 2p3/2 at 207.39 eV in HCl gas (as given by Beach, 1985); O 1s at 539.9 eV in H2O gas (as given by Ozaki et al., 2016). ", "known_errors": "Our lab check was on OH, water and small molecules on oxides, half of them on TiO₂. r²SCAN missed 14 measured shifts between two lines of one element in one sample by 0.30 eV on average, or 11% of their mean size (HSE06 by 0.31 eV and PBEsol by 0.29 eV), and by 1.1 at most, and had the right sign in 14 of the 14 of 0.2 eV or more. It missed 4 distances between lines of unlike elements by 0.34 eV on average, or 0.16% (HSE06 by 0.26 eV and PBEsol by 0.53 eV), and by 0.5 at most. That met our own marks. It had no case like this one, with such a species on this sort of substrate, so these values' errors may be larger. A transition metal's own line in a compound is less sure: r²SCAN missed 6 measured shifts of Ti, Cr, Fe and Co between gases by 0.45 eV on average, or 18% (HSE06 by 0.30 eV). The scale of Hf is set in a metallic crystal, and carries over to other materials less well. On such scales r²SCAN's binding energies of gases were off from measurements by -0.1 to +0.1 eV for Sn, -1.2 to -0.3 eV for Ti, -1.1 to -0.3 eV for Cr, +0.3 to +0.4 eV for Fe and +0.2 to +0.9 eV for Co (at most 0.3%), and no other element was tested. A distance between such a line and another element's has that error too, and shifts between like compounds should be surer. On the molecules by which we chose the PAW files, r²SCAN's shifts differed on average from those of all-electron PySCF, whose whole core relaxes, by 0.04 eV for Hf (2%; 3 molecules; 0.25 eV in the final-state part alone), 0.09 eV for Cl (3%; 7 molecules; 0.03 eV in the final-state part alone) and 0.03 eV for O (2%; 8 molecules; 0.05 eV in the final-state part alone). In tests on a few insulators and semiconductors, a line moved by 0.03 eV on average and 0.16 at most with the holes twice as far apart, at the same coverage (21 holes, in PBEsol); by 0.03 eV on average and 0.10 at most with a thicker slab (9 holes, in PBEsol); by 0.01 eV on average and 0.08 at most with a finer k-mesh (15 holes, in PBEsol); by 0.03 eV on average and 0.13 at most with a cutoff of 600 eV and exact projectors (9 holes, in r²SCAN). Between our thin slabs of one compound, the distance of the substrate's own lines from each other varies by up to about 0.4 eV (0.7 in SrTiO₃). No shift of a surface species from a free molecule was checked against measurements, and such a one also has the error of the face's vacuum level. The lines are for this coverage, and include the field of the species in the other cells. In three PBEsol tests outside metals, a quarter of the coverage moved a line by 0.14 to 0.37 eV, or 14 to 27% of the species' change to the vacuum level. A line also depends on its structure: bonds 0.02 Å shorter moved one molecule's Hf 4f by 0.22 eV.", "substrate": {"about": "Its own lines are of a hole on one atom near the clean slab's middle, which is only 6 Å under its outermost atoms, moved by their initial-state shifts to the mean of that element's atoms there.", "binding_energy_eV": {"Hf 4f7/2": {"r²SCAN": 20.53, "HSE06": 20.5, "PBEsol": 20.19}, "O 1s": {"r²SCAN": 534.35, "HSE06": 534.35, "PBEsol": 534.51}}, "standard_deviation_of_those_atoms'_levels_in_r²SCAN_eV": {"Hf": 0.2, "O": 0.3}, "electronic_permittivity_in_the_slab's_middle_in_r²SCAN": 4.4, "change_of_the_vacuum_level_from_the_clean_face's_in_r²SCAN_eV": 1.4}, "lines": [{"line": "Hf 4f7/2", "atom": "Hf1", "which_is": "Hf in HfCl4, bonded to 4 Cl, and to 2 O of the surface", "atoms_like_it_with_itself": 1, "bond_lengths_ang": {"Cl": [2.37, 2.42, 2.43, 2.51], "surface O": [2.13, 2.15]}, "height_over_the_clean_face's_outermost_heavy_atom_ang": 0.4, "binding_energy_eV": {"r²SCAN": 21.77, "HSE06": 21.8, "PBEsol": 21.31}, "shifts": [{"from": "the substrate's own line", "eV": {"r²SCAN": 1.24, "HSE06": 1.31, "PBEsol": 1.12}, "initial-state_part_in_r²SCAN_eV": 1.03, "final-state_part_in_r²SCAN_eV": 0.21}, {"from": "free HfCl4's Hf bonded to 4 Cl", "eV": {"r²SCAN": -2.5, "HSE06": -2.46, "PBEsol": -2.58}, "initial-state_part_in_r²SCAN_eV": -1.44, "final-state_part_in_r²SCAN_eV": -1.06}], "in_r²SCAN": {"bader_charge_without_and_with_the_hole_e": [2.52, 2.56], "species'_gain_of_bader_electrons_with_the_hole": 0.28, "correction_for_the_hole's_images_already_included_eV": 2.99}}, {"line": "Cl 2p3/2", "atom": "Cl2", "which_is": "Cl in HfCl4, bonded to Hf, and to Hf of the surface", "atoms_like_it_with_itself": 1, "bond_lengths_ang": {"Hf": [2.51], "surface Hf": [2.75]}, "height_over_the_clean_face's_outermost_heavy_atom_ang": -0.5, "binding_energy_eV": {"r²SCAN": 203.19, "HSE06": 203.23, "PBEsol": 203.18}, "shifts": [{"from": "free HfCl4's Cl bonded to Hf", "eV": {"r²SCAN": -2.93, "HSE06": -2.92, "PBEsol": -2.96}, "initial-state_part_in_r²SCAN_eV": -1.75, "final-state_part_in_r²SCAN_eV": -1.18}], "in_r²SCAN": {"bader_charge_without_and_with_the_hole_e": [-0.68, 0.04], "species'_gain_of_bader_electrons_with_the_hole": 0.15, "correction_for_the_hole's_images_already_included_eV": 2.84}}, {"line": "Cl 2p3/2", "atom": "Cl3", "which_is": "Cl in HfCl4, bonded to Hf", "atoms_like_it_with_itself": 3, "bond_lengths_ang": {"Hf": [2.42]}, "hydrogen_bonds": ["accepted from O, 2.24 Å from the H"], "height_over_the_clean_face's_outermost_heavy_atom_ang": 0.6, "binding_energy_eV": {"r²SCAN": 203.07, "HSE06": 203.11, "PBEsol": 203.08}, "shifts": [{"from": "free HfCl4's Cl bonded to Hf", "eV": {"r²SCAN": -3.06, "HSE06": -3.04, "PBEsol": -3.06}, "initial-state_part_in_r²SCAN_eV": -2.02, "final-state_part_in_r²SCAN_eV": -1.04}], "in_r²SCAN": {"bader_charge_without_and_with_the_hole_e": [-0.67, 0.06], "species'_gain_of_bader_electrons_with_the_hole": 0.16, "range_of_the_like_atoms'_initial-state_shifts_from_this_one_eV": [-0.13, 0.19], "correction_for_the_hole's_images_already_included_eV": 2.99}}, {"line": "Hf 4f7/2", "atom": "Hf4", "which_is": "surface Hf bonded to 6 O, and to Cl of the species", "atoms_like_it_with_itself": 1, "bond_lengths_ang": {"O": [2.04, 2.05, 2.12, 2.15, 2.2, 2.22], "species Cl": [2.75]}, "height_over_the_clean_face's_outermost_heavy_atom_ang": -3.1, "binding_energy_eV": {"r²SCAN": 21.09, "HSE06": 21.09, "PBEsol": 20.69}, "shifts": [{"from": "the substrate's own line", "eV": {"r²SCAN": 0.56, "HSE06": 0.59, "PBEsol": 0.5}, "initial-state_part_in_r²SCAN_eV": 0.53, "final-state_part_in_r²SCAN_eV": 0.03}], "in_r²SCAN": {"bader_charge_without_and_with_the_hole_e": [2.66, 2.79], "correction_for_the_hole's_images_already_included_eV": 2.56}}, {"line": "O 1s", "atom": "O5", "which_is": "surface O bonded to H and Hf, and to Hf of the species", "atoms_like_it_with_itself": 2, "bond_lengths_ang": {"H": [0.96], "Hf": [2.15], "species Hf": [2.15]}, "height_over_the_clean_face's_outermost_heavy_atom_ang": 0.0, "binding_energy_eV": {"r²SCAN": 536.58, "HSE06": 536.6, "PBEsol": 536.55}, "shifts": [{"from": "the substrate's own line", "eV": {"r²SCAN": 2.24, "HSE06": 2.25, "PBEsol": 2.03}, "initial-state_part_in_r²SCAN_eV": 1.07, "final-state_part_in_r²SCAN_eV": 1.17}], "in_r²SCAN": {"bader_charge_without_and_with_the_hole_e": [-1.33, -0.82], "correction_for_the_hole's_images_already_included_eV": 2.9}}], "agreement_of_the_functionals": {"shifts_whose_sign_they_agree_on": 6, "shifts_whose_sign_they_disagree_on": 0, "their_mean_span": "0.11 eV, or 5% of the shifts' mean size"}, "clean_face's_top_atoms'_binding_energies_in_r²SCAN_eV": ["O bonded to H and 2 Hf, 2.6 Å deep: 535.39", "O bonded to H and 2 Hf, 1.3 Å deep: 536.52", "Hf bonded to 6 O, 3.3 Å deep: 20.79", "O bonded to H and Hf, 1.5 Å deep: 535.20", "Hf bonded to 7 O, 3.3 Å deep: 20.74", "O bonded to 3 Hf, 3.4 Å deep: 534.43", "O bonded to 4 Hf, 3.5 Å deep: 533.94", "O bonded to 4 Hf, 3.2 Å deep: 534.44"], "structure": {"about": "In Å, with z along the outward normal. The atoms with lines are numbered, and the rest of the species and the slab's nearest atoms follow.", "cell_ang": [[11.045, 0.0, 0.0], [-0.301, 10.819, 0.0], [0.0, 0.0, 26.0]], "atoms": ["Hf1 0.00 0.00 0.00", "Cl2 1.83 -1.45 -0.91", "Cl3 1.43 1.94 0.23", "Hf4 1.20 -0.64 -3.47", "O5 -1.22 -1.73 -0.37", "Cl 0.24 -0.83 2.20", "Cl -2.02 1.32 0.23", "H -1.18 -2.29 0.41", "O 0.54 -0.44 -5.39", "O 3.23 -0.44 -3.34", "O -0.39 -2.00 -3.09", "O -0.09 0.40 -2.09", "Hf -2.08 -2.59 -2.15", "O 2.04 -2.58 -4.10", "O 1.67 1.46 -3.99", "H 0.24 3.10 -1.26", "H -3.08 -0.25 -0.98", "H -0.47 -2.43 -4.02", "O -3.27 -0.82 -1.74", "H -0.32 -4.25 -0.79", "H -0.53 1.21 -2.37", "O -1.12 -4.38 -1.30", "H -3.50 3.21 -1.34", "O 0.06 3.61 -2.07", "Hf 3.98 -2.13 -4.31", "Hf 1.14 1.40 -6.11", "O -3.09 3.40 -2.19", "Hf 3.92 1.32 -4.13", "O -0.47 -3.04 -5.29", "O -3.87 -3.69 -1.64", "O 3.16 0.83 -6.08"]}, "run_times": ["the ground state of a slab in VASP, in PBEsol and then r²SCAN and then HSE06, with its answer to a field (110 atoms): 2,679 s on 16 vCPUs (AMD EPYC).", "a core hole of a slab in VASP, in PBEsol and then r²SCAN and then HSE06, 5 runs (110 atoms): 1,112 to 2,216 s each on 16 vCPUs (AMD EPYC, Intel Xeon)."]}